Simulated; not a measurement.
{"formula": "C7H13N3O3", "space_group": "P2_1", "property": "relaxed structure and formation energy", "method": {"name": "r²SCAN+rVV10", "program": "dft", "known_error": "On molecular and organic crystals with hydrogen in our tests, none with a Hubbard U, it put 14 formation energies 0.1 eV per atom below their measured enthalpies, and made volumes 5% too small, on average. Its competing phases and elements may have used any of our builds. Put on one zero, their energies agreed within 0.13 meV per atom in nine of ten, but about one magnetic run in fifty ended in another state."}, "notes": ["The hull is built from a list of measured and predicted phases of these elements, in the same method. Most of those were relaxed by a learned potential and then loosely by DFT, which in a few left the potential's cell as it was.", "The formation energy leaves out zero-point energy, which matters with so much hydrogen, and in our tests those of compounds rich in N–H bonds lay 0.06 to 0.19 eV per atom below their measured enthalpies.", "The cohesive energy is relative to free atoms, and not to free molecules.", "An organic compound can lie far above the hull and still keep, since its bonds change only over high barriers.", "The groups are judged by their atoms' distances, and leave out bonds to metals.", "A label such as C1 counts that element's sites, in the structure's order.", "The formation energy is relative to graphite, H₂ molecules, O₂ molecules and N₂ molecules.", "Our list of phases has no other structure of this formula, so none was compared.", "In a crystal of molecules, the gap in r²SCAN+rVV10 was typically 35 to 45% narrower than by G₀W₀ in our tests."], "values": {"formation_energy_eV_per_atom": -0.416, "energy_above_hull_meV_per_atom": 102, "cohesive_energy_eV_per_atom": 4.54, "band_gap_eV": 5.09, "gap_is_direct": false, "least_direct_gap_eV": 5.1, "density_g_per_cm3": 1.43, "volume_Å3_per_atom": 8.36, "magnetic_order": "none", "covalent_groups_of_non_metals_per_formula_unit": {"C7H13N3O3": 1}, "dimensions_of_bonding": 0, "is_polar": true, "nearest_neighbours_Å": {"H–N": 1.02, "C–H": 1.09, "C–O": 1.24}, "neighbours": {"C1 and C7": "3 H at 1.09 Å and 1 C at 1.50 to 1.52 Å", "C2": "1 H at 1.10 Å, 1 N at 1.45 Å and 2 C at 1.52 and 1.53 Å", "C3": "2 H at 1.09 Å (107° apart), 1 N at 1.44 Å and 1 C at 1.52 Å (N–C–C 112°)", "C4, C5 and C6": "1 O at 1.24 Å, 1 N at 1.33 to 1.34 Å and 1 C at 1.50 to 1.53 Å", "H1, H3, H4, H5, H6, H7, H8, H10 and H13": "1 C at 1.09 to 1.10 Å", "H2": "1 N at 1.03 Å, facing 1 O at 1.72 Å (N–H···O 172°)", "H9, H11 and H12": "1 N at 1.02 Å, facing 1 O at 1.80 to 1.96 Å (N–H···O 145 to 167°)", "O1, O2 and O3": "1 C at 1.24 Å", "N1 and N2": "1 H at 1.02 to 1.03 Å and 2 C at 1.33 to 1.45 Å (C–N–C 119 to 121°)", "N3": "2 H at 1.02 Å (116° apart) and 1 C at 1.33 Å"}, "lowest_mixture_of_other_formulas": [{"formula": "NH3·H2O", "space_group": "Pbca", "share_of_atoms": 0.538, "formation_energy_eV_per_atom": -0.675}, {"formula": "C", "share_of_atoms": 0.25}, {"formula": "NH4CH2O2N", "space_group": "Ibam", "share_of_atoms": 0.211, "formation_energy_eV_per_atom": -0.731, "structure_is_from": "the Materials Project"}], "energy_above_that_mixture_meV_per_atom": 102}, "structure": {"cell": {"a": 7.97, "b": 5.016, "c": 10.943, "beta": 96.65}, "sites": [["C", "2a", 0.0437, 0, 0.1448], ["C", "2a", 0.1148, 0.5505, 0.7929], ["C", "2a", 0.2453, 0.1248, 0.5347], ["C", "2a", 0.2497, 0.3483, 0.629], ["C", "2a", 0.2723, 0.4034, 0.36], ["C", "2a", 0.2722, 0.5246, 0.8868], ["C", "2a", 0.3671, 0.4785, 0.2544], ["H", "2a", 0.0378, 0.8027, 0.1024], ["H", "2a", 0.0173, 0.2347, 0.6741], ["H", "2a", 0.0585, 0.1488, 0.0744], ["H", "2a", 0.1143, 0.0693, 0.5051], ["H", "2a", 0.1553, 0.0056, 0.2126], ["H", "2a", 0.1113, 0.7525, 0.7543], ["H", "2a", 0.2793, 0.4878, 0.1704], ["H", "2a", 0.3079, -0.0501, 0.5789], ["H", "2a", 0.2935, 0.9331, 0.9057], ["H", "2a", 0.4203, 0.6781, 0.2707], ["H", "2a", 0.4403, 0.1041, 0.4144], ["H", "2a", 0.4426, 0.7484, 0.9964], ["H", "2a", 0.4683, 0.3392, 0.2418], ["O", "2a", 0.1429, 0.5231, 0.3823], ["O", "2a", 0.331, 0.3022, 0.9171], ["O", "2a", 0.3693, 0.5063, 0.647], ["N", "2a", 0.1197, 0.357, 0.6955], ["N", "2a", 0.3319, 0.1992, 0.4312], ["N", "2a", 0.3335, 0.7505, 0.9373]], "relaxed_in": "r²SCAN+rVV10", "before_relaxation": {"source": "a measured one from the Crystallography Open Database", "space_group": "P2_1", "cell": {"a": 8.189, "b": 5.047, "c": 11.305, "beta": 96.12}, "sites": [["C", "2a", 0.0208, 0, 0.1471], ["C", "2a", 0.1328, 0.5451, 0.7911], ["C", "2a", 0.2417, 0.1473, 0.5274], ["C", "2a", 0.2535, 0.361, 0.6225], ["C", "2a", 0.2633, 0.4159, 0.3542], ["C", "2a", 0.2842, 0.511, 0.8814], ["C", "2a", 0.3601, 0.4897, 0.2535], ["H", "2a", 0.013, 0.818, 0.107], ["H", "2a", 0.038, 0.265, 0.676], ["H", "2a", 0.042, 0.122, 0.088], ["H", "2a", 0.115, 0.119, 0.497], ["H", "2a", 0.124, 0.008, 0.204], ["H", "2a", 0.135, 0.716, 0.762], ["H", "2a", 0.285, 0.471, 0.178], ["H", "2a", 0.295, 0, 0.563], ["H", "2a", 0.305, 0.889, 0.905], ["H", "2a", 0.404, 0.656, 0.267], ["H", "2a", 0.433, 0.149, 0.418], ["H", "2a", 0.437, 0.736, 0.988], ["H", "2a", 0.446, 0.365, 0.241], ["O", "2a", 0.1341, 0.5244, 0.3707], ["O", "2a", 0.3386, 0.2896, 0.9089], ["O", "2a", 0.3673, 0.52, 0.6356], ["N", "2a", 0.1345, 0.3566, 0.6948], ["N", "2a", 0.3253, 0.2226, 0.4263], ["N", "2a", 0.345, 0.7313, 0.9322]]}}, "measured": ["Measured at 293 K: a = 8.189 Å, b = 5.047 Å, c = 11.305 Å and β = 96.12° (Puliti and Mattia, Acta Crystallographica, Section C: Crystal Structure Communications, 1995; COD 2003186). The relaxed volume is 6.5% smaller. In the measured cell, the relaxed fractional coordinates put every atom but H within 0.20 Å of its measured place, and every H within 0.31 Å. A measured place of H is often rough, above all where it was found with X-rays, which hardly see H and put it too near the atom that it is bonded to."], "notes_on_the_results": {"notes": ["DFT reaches this structure both by itself and after a learned potential has taken the relaxation's first steps. No distortion of lower symmetry was looked for, except any that an order of spins or orbitals brings, so the crystal may be unstable against one.", "Its volume ends 6% smaller than in the measured structure from which it began. The calculation leaves out thermal and zero-point expansion.", "The strongest bonds, judged by their lengths, form separate C₇H₁₃O₃N₃ groups, and the shortest contact between those is H–O at 1.72 Å. Between atoms other than H it is O–N at 2.74 Å.", "No moments survive from a start with parallel spins.", "The band gap is indirect, from the zone-boundary point k = (0, 0, 0.5) to Γ. At their nearest, the two edges' k-points lie 0.29 Å⁻¹ apart. The least direct gap lies at Γ. Here k is in the reciprocal axes of the conventional cell."]}, "run_times": {"relaxation_and_ground_state": ["The learned potential PET-MAD, first guess at the structure, which DFT may not use (52 atoms): 36 s on 4 vCPUs (AMD EPYC).", "r²SCAN+rVV10 single point, 2 runs (52 atoms, 24 k-points, spin-polarised): 22 to 24 s each on 16 vCPUs (Intel Xeon).", "r²SCAN+rVV10 relaxation, 3 runs (52 atoms): from 33 s (96 k-points, 2 steps) to 44 s (18 k-points, 11 steps) on 16 vCPUs (Intel Xeon), summing to 2.0 min.", "r²SCAN+rVV10 single point with band energies, 2 runs (52 atoms, 24 k-points): 18 s (bands at 20 k-points) and 44 s (bands at 73 k-points) on 16 vCPUs (Intel Xeon).", "Together these used 63 vCPU-minutes."]}}